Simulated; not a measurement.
{"formula": "V8Ni", "space_group": "I4/mmm", "property": "relaxed structure and formation energy", "method": {"name": "r²SCAN", "program": "dft", "known_error": "On alloys and other crystals with few anions or none in our tests, it missed measured formation enthalpies by 0.05 eV per atom and volumes by 1.5% on average. Its competing phases and elements may have used any of our builds. Put on one zero, their energies agreed within 0.13 meV per atom in nine of ten, but about one magnetic run in fifty ended in another state."}, "notes": ["A learned potential took the relaxation's first steps, and DFT finished it. No distortion of lower symmetry was looked for, except any that an order of spins or orbitals brings, so the crystal may be unstable against one.", "The hull is built from a list of measured and predicted phases of these elements, in the same method. Most of those were relaxed by a learned potential and then loosely by DFT, which in a few left the potential's cell as it was.", "In our tests the cohesive energies of 22 transition metals missed by 0.4 eV per atom on average, and a compound carries its elements' errors in proportion.", "The states at the Fermi level are averaged over about 0.1 eV.", "A label such as V1 counts that element's sites, in the structure's order.", "The formation energy is relative to bcc V and ferromagnetic fcc Ni.", "Our list of phases has no other structure of this formula, so none was compared."], "values": {"formation_energy_eV_per_atom": -0.071, "energy_above_hull_meV_per_atom": 4, "cohesive_energy_eV_per_atom": 4.74, "band_gap_eV": 0.0, "states_at_fermi_level_per_eV_per_atom": 0.9, "unenhanced_sommerfeld_coefficient_mJ_per_K2_per_mol_of_atoms": 2.11, "density_g_per_cm3": 6.68, "volume_Å3_per_atom": 12.88, "magnetic_order": "none", "dimensions_of_bonding": 3, "is_polar": false, "nearest_neighbours_Å": {"V–V": 2.54, "V–Ni": 2.56}, "neighbours": {"V1": "12 V (6 at 2.54 to 2.55 and 6 at 2.91 to 3.03 Å) and 2 Ni at 2.56 Å", "V2": "13 V (8 at 2.54 to 2.59 and 5 at 2.91 to 3.03 Å) and 1 Ni at 2.89 Å", "Ni": "12 V (8 at 2.56 and 4 at 2.89 Å)"}, "shortest_distances_of_other_pairs_Å": {"Ni–Ni": 3.03}, "lowest_mixture_of_other_formulas": [{"formula": "V", "share_of_atoms": 0.556}, {"formula": "V3Ni", "space_group": "Pm-3n", "share_of_atoms": 0.444, "formation_energy_eV_per_atom": -0.17, "structure_is_from": "the Materials Project"}], "energy_above_that_mixture_meV_per_atom": 4}, "structure": {"cell": {"a": 8.748, "c": 3.029}, "sites": [["V", "8h", 0.333, 0.333, 0], ["V", "8i", 0.3304, 0, 0], ["Ni", "2a", 0, 0, 0]], "relaxed_in": "r²SCAN", "before_relaxation": {"source": "a calculated one from the Alexandria database", "space_group": "I4/mmm", "cell": {"a": 8.809, "c": 3.04}, "sites": [["V", "8h", 0.3328, 0.3328, 0], ["V", "8i", 0.3305, 0, 0], ["Ni", "2a", 0, 0, 0]]}}, "notes_on_the_results": {"notes": ["The relaxed crystal is itself among the listed phases, one from Alexandria.", "No lower state came from starting with parallel or opposed spins."]}, "run_times": {"relaxation_and_ground_state": ["The learned potential PET-OMat, first guess at the structure, which DFT may not use (9 atoms): 10 s on 4 vCPUs (AMD EPYC).", "r²SCAN single point, 18 runs: from 17 s (9 atoms, 375 k-points, light settings) to 2.3 min (18 atoms, 160 k-points, spin-polarised, light settings) on 4 vCPUs, summing to 14 min.", "r²SCAN relaxation, 2 runs (9 atoms, 6 steps): 15 s (375 k-points) and 27 s (768 k-points) on 4 vCPUs (Intel Xeon 6975P-C).", "r²SCAN single point with band energies (9 atoms, 375 k-points, bands at 229 k-points): 9 s on 16 vCPUs (AMD EPYC).", "Together these used 61 vCPU-minutes."]}}